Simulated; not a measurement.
{"formula": "MnInO3", "space_group": "P6_3/mmc", "property": "refractive index and optical absorption", "method": {"name": "r²SCAN+U by independent particles, moved to HSE06's gap, without excitons, local fields, phonons or spin–orbit coupling", "program": "dft", "known_error": "We have no test on magnets, and in our tests on 54 other crystals with direct gaps over 1.2 eV, it missed the refractive index measured below the gap by 3% on average."}, "notes": ["Spin–orbit coupling, which is left out, may change the gap and this spectrum.", "The onsets share the error of HSE06's gap. In our tests on 44 magnetic insulators of 3d metals, HSE06 missed the measured gap, mostly an edge of absorption, by 0.7 eV on average, and was usually too wide.", "The remaining notes are on the crystal's structure and ground state.", "Another structure of this formula, one from the Materials Project in space group P6_3cm, lies 6 meV per atom below the crystal.", "A real form can lie above another if it is made at high pressure or temperature. DFT can also misrank two forms, as r²SCAN puts rutile above anatase, and hcp Co above bcc.", "In our tests on oxides, the gap in r²SCAN with a U missed measured ones by 0.5 eV on average, and was about as often too wide as too narrow.", "r²SCAN+U can choose the wrong magnetic order, or give one to a crystal that really has none."], "caution": "Some of these results are doubtful; see the notes after them.", "values": {"refractive_index_at_long_wavelengths": 2.18, "electronic_permittivity": 4.77, "refractive_index_at_589_nm": 2.42, "refractive_index_at_589_nm_by_polarisation": {"across c": 2.48, "along c": 2.29}, "birefringence_at_long_wavelengths": 0.151, "birefringence_at_589_nm": 0.557, "abbe_number": null, "onset_of_direct_absorption_at_1_per_μm_eV": 2.26, "onset_above_band_gap_eV": 0.25, "onset_of_direct_absorption_at_10_per_μm_eV": 2.48, "direct_absorption_at_589_nm_per_μm": 0, "efficiency_of_an_ideal_solar_cell_0.5_μm_thick_by_direct_absorption_percent": 14.8}, "structure": {"cell": {"a": 3.403, "c": 11.6}, "sites": [["Mn", "2c", "1/3", "2/3", 0.25], ["In", "2a", 0, 0, 0], ["O", "2b", 0, 0, 0.25], ["O", "4f", "1/3", "2/3", 0.0852]], "relaxed_in": "r²SCAN+U (U = 1.7 eV on Mn)", "starting_structure": "a calculated one from the Materials Project"}, "ground_state": {"method": "r²SCAN+U", "program": "dft", "energy_above_hull_meV_per_atom": 7, "magnetic_order": "antiferromagnetic", "kind_of_order_is_decided_in_this_method": false}, "notes_on_the_results": {"notes": ["Every transition is moved up by 1.27 eV, which makes the least direct gap 2.25 eV, as in HSE06. The band gap in HSE06 is 2.01 eV, and without phonons nothing is absorbed between the two.", "The transition across r²SCAN+U's least direct gap is weak: its Kane energy 2|p|²/m is 0.18 eV, as a mean over polarisations (0.27 across c and 0.00 along c). The first transition at that point whose mean Kane energy is 1 eV or more lies 1.44 eV higher.", "Some polarisation reaches 1 per μm at 2.25 eV, and at 3.40 eV all of them do, a spread of 1.15 eV. By axis, it is first reached at 2.25 eV across c and 3.40 eV along c.", "Up to 9 eV, the mean ε₂, smoothed, has peaks of 2.9 at 2.6 eV, 2.0 at 4.4 eV, 5.9 at 6.1 eV and 4.2 at 8.0 eV.", "The mean index rises by 0.1688 from 656 to 486 nm, for an Abbe number of 8.4, which doesn't count, since the crystal absorbs at or near those wavelengths.", "Sunlight (AM1.5G) offers 14.5 mA/cm² above the band gap of 2.01 eV, of which a film 500 nm thick on a mirror, with no reflection at its front, absorbs 9.5. With only the radiative loss of a perfect absorber with that gap, a film's efficiency would be 14.8%. That is as uncertain as the absorption near the edge.", "The shift exceeds the gap that it corrects, so the strength of the absorption near the edge is uncertain. Where that absorption is strong, the index is uncertain too, even at long wavelengths. In a magnet one shift for all transitions is crude, and those within an ion's own shell, which colour many such crystals, are missing. Its magnetic order, with its orbitals, has less symmetry than the given structure, and so adds to any difference between polarisations. Domains, or warmth, would average that part out.", "The order of its spins splits polarisations that the given structure makes alike, so the spread of the onsets is unsure, and the birefringence may owe something to that order.", "The remaining notes are on the crystal's structure and ground state.", "The magnetic order is undecided, since the states that were compared may fill their orbitals differently.", "In rougher runs, whose k-points may differ, another magnetic order has nearly the lowest one's energy, and a gap in r²SCAN+U that is about 0.4 eV wider.", "In its magnetic order, a distortion strains the crystal by up to 0.6% and shifts atoms by up to 0.01 Å, which is averaged out in the structure that is given."]}, "run_times": {"this_property": ["HSE06 single point with band energies (20 atoms, 30 k-points, bands at 1 k-point, spin-polarised): 85 s on 16 vCPUs (AMD EPYC).", "r²SCAN+U single point with independent-particle optics, 2 runs (20 atoms, 288 k-points, spin-polarised): 42 s (1 k-point for the optics, 46 empty bands) and 15 min (74 empty bands) on 16 vCPUs (AMD EPYC).", "Together these used 4.5 vCPU-hours."]}}